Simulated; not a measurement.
{"formula": "TcBr3", "space_group": "Pmmn", "property": "band gap", "method": {"name": "HSE06, without phonons or spin–orbit coupling", "program": "dft", "known_error": "In our one test on a magnet of a 4d or 5d metal HSE06's gap was about 2 eV wider than the measured one, and in 44 magnetic insulators of 3d metals it missed by 0.7 eV on average."}, "notes": ["Whether the gap is direct is judged in the zone of the magnetic cell, which is twice as large as the crystal's primitive cell and folds its bands.", "The remaining notes are on the crystal's structure and ground state.", "A real form can lie above another if it is made at high pressure or temperature. DFT can also misrank two forms, as r²SCAN puts rutile above anatase, and hcp Co above bcc.", "r²SCAN+rVV10 can choose the wrong magnetic order, or give one to a crystal that really has none."], "caution": "The crystal's structure or ground state is in some doubt; see the notes after the results.", "values": {"band_gap_eV": 1.51, "gap_type": "indirect, but nearly direct", "least_direct_gap_eV": 1.53}, "structure": {"origin_choice": 2, "cell": {"a": 6.026, "b": 11.197, "c": 6.47}, "sites": [["Tc", "4f", 0.023, 0.25, 0.242], ["Br", "2a", 0.25, 0.25, 0.9167], ["Br", "2b", 0.25, 0.75, 0.4559], ["Br", "4e", 0.25, 0.0869, 0.404], ["Br", "4e", 0.25, 0.599, 0.9086]], "relaxed_in": "r²SCAN+rVV10", "starting_structure": "a measured one from the Crystallography Open Database"}, "ground_state": {"method": "r²SCAN+rVV10", "program": "dft", "energy_above_hull_meV_per_atom": 31, "band_gap_eV": 0.47, "magnetic_order": "antiferromagnetic"}, "notes_on_the_results": {"notes": ["The remaining notes are on the crystal's structure and ground state.", "Another structure of this formula, one built by analogy with a form of TcCl₃, in space group R-3m, lies 22 meV per atom below the crystal.", "In its magnetic order, a distortion shifts atoms by up to 0.04 Å, which is averaged out in the structure that is given."]}, "run_times": {"this_property": ["HSE06 single point with band energies (32 atoms, 9 k-points, bands at 7 k-points, spin-polarised): 1.7 min on 32 vCPUs (AMD EPYC)."]}}